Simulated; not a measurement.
{"material": "amorphous Si₀.₆Zn₀.₄O₀.₉₇N₀.₄₂ on GaN", "family": "amorphous insulators on GaN and silicon carbide", "design": {"channel": "GaN", "host": "Si", "guest": "Zn", "share": 0.4, "nitrogen": 0.3}, "what": "one cell of amorphous Si₀.₆Zn₀.₄O₀.₉₇N₀.₄₂", "formula": "Zn21N22O52Si32", "method": "Quenched from the melt with the learned potential PET-MAD, which also gave the vibrations, and relaxed with its cell in r²SCAN (our DFT code). The gap with vibrations is from one snapshot, so its difference from the gap at rest is noisy. A gap is at Γ. It passes over one filled level for every 20 anions, and up to as many empty ones that are spread over fewer than ten atoms. The optical permittivity is from r²SCAN in VASP.", "check_against_measurements": {"summary": "Barriers for holes were compared with 18 photoemission values from three groups, mostly of simple oxides on GaN. A change of insulator within one group's values was 0.63 eV off, against 1.03 eV for predicting no change, but among the metal oxides alone it was hardly better than predicting no change. Barriers for electrons failed the same check (1.6 eV off, no better than no change), and oxynitrides, the interface's own dipole and the other properties are unchecked.", "properties": {"barrier for holes": {"bar": "missed, with an error in a change of 0.63 eV, where 0.5 was allowed and predicting no change gives 1.03", "least_change_taken_as_resolved": "0.65 eV"}}, "failed": {"barrier for electrons": "an error in a change of 1.63 eV, against a bar of 0.50 and 1.60 for predicting no change"}}, "known_limit": "Against 12 measured cases on GaN and SiC, ten of this method's conduction edges were within about 0.8 eV, as often high as low. MgO's was about 3 eV too low, and that of an oxide of Al and Ti 1.5 eV too high. So a change in the barrier for electrons between insulators was no better than predicting none.", "caveats": ["By our own rule, a cell is partly crystallised if its cations' strongest Bragg peak is over half a perfect crystal's. Glassy ones have 0.15 to 0.4 of it, and some lie between.", "The hybrid's gaps of these glasses can miss those of real films by about 2 eV either way. Silica's is 9.9 eV against a measured 8.9 (Afanas'ev and Stesmans, 2000), and MgO's barriers on GaN are 2.3 eV for holes and 0.1 for electrons, against a measured 1.2 and 2.8 (Supardan and colleagues, 2019)."], "quench_ps": 13.8, "partly_crystallised": false, "density_g_cm3": 3.273, "optical_permittivity_zz": 2.94, "gap_ev": {"r2scan": 2.695, "hse06": 3.794, "dielectric_dependent_pbe0": 5.381, "dielectric_dependent_pbe0_with_vibrations": 5.118}, "cations": {"Si": {"anions_around": 3.969, "median_bond_angstrom": 1.651}, "Zn": {"anions_around": 3.571, "median_bond_angstrom": 2.009}}, "largest_force_left_ev_angstrom": 0.027, "structure_from_learned_potential": {"lattice_angstrom": [[12.04, 0.0, 0.0], [0.0, 12.04, 0.0], [0.0, 0.0, 12.04]], "sites_fractional": [["O", 0.6488, 0.4087, 0.8119], ["Zn", 0.8515, 0.9305, 0.5492], ["O", 0.8027, 0.7563, 0.3399], ["Si", 0.8207, 0.9563, 0.9224], ["O", 0.3213, 0.3142, 0.2151], ["O", 0.7132, 0.8385, 0.5908], ["O", 0.0845, 0.9196, 0.7962], ["O", 0.2854, 0.1959, 0.7886], ["Si", 0.8505, 0.1012, 0.3335], ["Si", 0.3739, 0.6361, 0.2806], ["O", 0.2063, 0.6047, 0.8603], ["O", 0.4086, 0.9808, 0.8669], ["O", 0.3287, 0.4132, 0.7497], ["N", 0.3569, 0.4392, 0.0421], ["Zn", 0.3845, 0.4164, 0.5955], ["O", 0.1578, 0.1783, 0.9992], ["Si", 0.5051, 0.6368, 0.5019], ["N", 0.9791, 0.4467, 0.6818], ["Si", 0.1118, 0.9215, 0.6584], ["Si", 0.2339, 0.3185, 0.7683], ["Si", 0.0566, 0.7145, 0.5243], ["Zn", 0.6999, 0.0718, 0.1045], ["Zn", 0.6202, 0.4717, 0.4434], ["Zn", 0.1229, 0.6523, 0.2036], ["Si", 0.6787, 0.7008, 0.2973], ["Si", 0.1656, 0.0743, 0.087], ["O", 0.5318, 0.8768, 0.4672], ["Si", 0.6636, 0.2783, 0.8535], ["Zn", 0.7253, 0.9243, 0.2949], ["Si", 0.2393, 0.2314, 0.2847], ["O", 0.9299, 0.3509, 0.3042], ["O", 0.9754, 0.2208, 0.7193], ["O", 0.2744, 0.4488, 0.4869], ["N", 0.52, 0.5041, 0.563], ["Si", 0.9527, 0.9504, 0.7724], ["O", 0.7413, 0.3615, 0.1825], ["O", 0.6662, 0.2819, 0.9906], ["O", 0.8738, 0.908, 0.0378], ["O", 0.5756, 0.1923, 0.8073], ["Si", 0.2009, 0.6982, 0.9604], ["Zn", 0.6932, 0.6477, 0.0502], ["O", 0.0868, 0.7641, 0.9746], ["N", 0.245, 0.5733, 0.2844], ["N", 0.6047, 0.1768, 0.1833], ["Si", 0.5987, 0.8797, 0.9807], ["Si", 0.4963, 0.9836, 0.396], ["Si", 0.2559, 0.5645, 0.4299], ["Si", 0.9374, 0.7603, 0.3105], ["O", 0.0014, 0.79, 0.4265], ["Zn", 0.2926, 0.477, 0.9008], ["N", 0.8544, 0.8553, 0.8267], ["O", 0.2136, 0.6268, 0.0764], ["N", 0.2745, 0.9987, 0.0405], ["O", 0.9764, 0.1451, 0.3528], ["N", 0.7691, 0.5938, 0.6927], ["O", 0.6963, 0.6124, 0.2006], ["O", 0.7894, 0.2499, 0.8192], ["O", 0.4435, 0.0652, 0.4881], ["Zn", 0.3633, 0.9482, 0.6971], ["Si", 0.0221, 0.3218, 0.6398], ["O", 0.9641, 0.8673, 0.2332], ["Si", 0.3911, 0.3152, 0.1001], ["Si", 0.9321, 0.9624, 0.1463], ["Zn", 0.6326, 0.4981, 0.6737], ["O", 0.3859, 0.2498, 0.5786], ["N", 0.2306, 0.9901, 0.6293], ["O", 0.3965, 0.7506, 0.2127], ["O", 0.8054, 0.6286, 0.9415], ["Si", 0.6254, 0.1749, 0.3242], ["O", 0.1341, 0.2956, 0.3312], ["O", 0.4621, 0.5505, 0.2206], ["N", 0.6139, 0.7651, 0.9092], ["N", 0.8985, 0.0571, 0.857], ["O", 0.9687, 0.2632, 0.9404], ["O", 0.5242, 0.3718, 0.1282], ["Zn", 0.2139, 0.4724, 0.1446], ["O", 0.753, 0.434, 0.3933], ["N", 0.9738, 0.9658, 0.6346], ["N", 0.8287, 0.0433, 0.202], ["Si", 0.9115, 0.1979, 0.8358], ["Si", 0.0111, 0.2741, 0.3783], ["O", 0.1596, 0.2993, 0.6531], ["O", 0.528, 0.9336, 0.6859], ["Si", 0.6425, 0.2958, 0.1205], ["O", 0.1034, 0.371, 0.0934], ["O", 0.9744, 0.6279, 0.7884], ["N", 0.3858, 0.6424, 0.4239], ["O", 0.8217, 0.9938, 0.4102], ["Zn", 0.3178, 0.1234, 0.9213], ["Si", 0.3583, 0.9058, 0.9759], ["Si", 0.4203, 0.1955, 0.4638], ["O", 0.1189, 0.7925, 0.6128], ["Zn", 0.4633, 0.7023, 0.9303], ["O", 0.0443, 0.0255, 0.1092], ["Si", 0.5773, 0.8489, 0.5919], ["Si", 0.7962, 0.345, 0.3078], ["Si", 0.0937, 0.3016, 0.9816], ["N", 0.7597, 0.2116, 0.3512], ["N", 0.4334, 0.9635, 0.2741], ["N", 0.6276, 0.6507, 0.4239], ["Zn", 0.5616, 0.0389, 0.8132], ["Si", 0.4856, 0.8529, 0.2026], ["O", 0.2127, 0.1256, 0.2057], ["N", 0.1562, 0.3696, 0.8739], ["Si", 0.4727, 0.5036, 0.0963], ["N", 0.6831, 0.99, 0.9588], ["N", 0.6175, 0.8188, 0.2407], ["O", 0.148, 0.6281, 0.4813], ["Zn", 0.9529, 0.737, 0.9038], ["O", 0.5191, 0.7256, 0.6086], ["Si", 0.9153, 0.5714, 0.6805], ["Zn", 0.7444, 0.6762, 0.5447], ["O", 0.3129, 0.1872, 0.3844], ["O", 0.6156, 0.0465, 0.3663], ["Zn", 0.761, 0.5107, 0.8563], ["Zn", 0.2569, 0.145, 0.6302], ["O", 0.5388, 0.5751, 0.0079], ["O", 0.4027, 0.1956, 0.0467], ["Zn", 0.7442, 0.7329, 0.8067], ["Zn", 0.0811, 0.5055, 0.8091], ["Zn", 0.3901, 0.0611, 0.1557], ["O", 0.9433, 0.6502, 0.5699], ["N", 0.3226, 0.7757, 0.9419], ["O", 0.9997, 0.2957, 0.5093], ["O", 0.9801, 0.6511, 0.2525], ["O", 0.5291, 0.2447, 0.3943], ["N", 0.4837, 0.8984, 0.0609]]}, "structure_after_r2scan": {"lattice_angstrom": [[11.729, -0.373, 0.003], [-0.373, 12.367, 0.018], [0.003, 0.018, 11.945]], "sites_fractional": [["O", 0.6632, 0.3892, 0.7889], ["Zn", 0.8625, 0.9365, 0.5437], ["O", 0.8079, 0.7737, 0.3334], ["Si", 0.824, 0.9486, 0.9259], ["O", 0.3337, 0.2998, 0.2165], ["O", 0.7249, 0.8343, 0.6001], ["O", 0.0936, 0.911, 0.801], ["O", 0.2755, 0.2016, 0.7836], ["Si", 0.8471, 0.109, 0.334], ["Si", 0.3719, 0.6288, 0.2777], ["O", 0.2135, 0.6043, 0.8571], ["O", 0.4104, 0.9925, 0.8755], ["O", 0.3354, 0.4121, 0.751], ["N", 0.3498, 0.4365, 0.0488], ["Zn", 0.377, 0.4171, 0.5892], ["O", 0.1631, 0.1857, 0.9937], ["Si", 0.5059, 0.637, 0.5004], ["N", 0.9675, 0.4469, 0.6813], ["Si", 0.1225, 0.9146, 0.6624], ["Si", 0.2292, 0.322, 0.7665], ["Si", 0.0576, 0.7178, 0.5226], ["Zn", 0.7002, 0.0832, 0.0999], ["Zn", 0.6233, 0.4863, 0.427], ["Zn", 0.1262, 0.6528, 0.193], ["Si", 0.6817, 0.71, 0.2942], ["Si", 0.1631, 0.0807, 0.0731], ["O", 0.5526, 0.8905, 0.4778], ["Si", 0.6598, 0.271, 0.8515], ["Zn", 0.7219, 0.9308, 0.2952], ["Si", 0.2412, 0.2235, 0.284], ["O", 0.9403, 0.3574, 0.3037], ["O", 0.959, 0.2241, 0.7154], ["O", 0.2553, 0.4569, 0.4968], ["N", 0.5183, 0.5059, 0.553], ["Si", 0.961, 0.9423, 0.776], ["O", 0.7487, 0.372, 0.1831], ["O", 0.6728, 0.3061, 0.9831], ["O", 0.8631, 0.9024, 0.048], ["O", 0.5544, 0.184, 0.8233], ["Si", 0.204, 0.6954, 0.9578], ["Zn", 0.6883, 0.6583, 0.0464], ["O", 0.0847, 0.7469, 0.9811], ["N", 0.2373, 0.5652, 0.2825], ["N", 0.6076, 0.1878, 0.17], ["Si", 0.6, 0.879, 0.9983], ["Si", 0.4953, 0.9812, 0.4048], ["Si", 0.2474, 0.5652, 0.4296], ["Si", 0.9463, 0.7792, 0.307], ["O", 0.0078, 0.7983, 0.4288], ["Zn", 0.2922, 0.4787, 0.9038], ["N", 0.858, 0.8486, 0.834], ["O", 0.2223, 0.6218, 0.0714], ["N", 0.2604, 0.9871, 0.057], ["O", 0.978, 0.1536, 0.3516], ["N", 0.7647, 0.5933, 0.6942], ["O", 0.6991, 0.6241, 0.198], ["O", 0.7708, 0.206, 0.8253], ["O", 0.4506, 0.0671, 0.494], ["Zn", 0.3733, 0.9407, 0.7122], ["Si", 0.0127, 0.327, 0.6398], ["O", 0.9779, 0.8922, 0.2408], ["Si", 0.3914, 0.3145, 0.0943], ["Si", 0.9284, 0.9708, 0.1477], ["Zn", 0.6324, 0.4908, 0.6626], ["O", 0.383, 0.2505, 0.569], ["N", 0.2469, 0.9833, 0.6323], ["O", 0.3928, 0.7378, 0.2025], ["O", 0.8015, 0.6218, 0.9397], ["Si", 0.6219, 0.1787, 0.3112], ["O", 0.1469, 0.2953, 0.3368], ["O", 0.4642, 0.5484, 0.2245], ["N", 0.6188, 0.7676, 0.9283], ["N", 0.9077, 0.0468, 0.8557], ["O", 0.9607, 0.2524, 0.9397], ["O", 0.5291, 0.3805, 0.1242], ["Zn", 0.2069, 0.4669, 0.147], ["O", 0.7569, 0.4306, 0.3978], ["N", 0.9858, 0.9585, 0.6373], ["N", 0.8242, 0.0452, 0.2043], ["Si", 0.9057, 0.1842, 0.8342], ["Si", 0.0162, 0.2801, 0.3786], ["O", 0.1508, 0.3104, 0.6536], ["O", 0.5409, 0.9243, 0.7001], ["Si", 0.6471, 0.3084, 0.1149], ["O", 0.0954, 0.3619, 0.095], ["O", 0.98, 0.627, 0.7838], ["N", 0.3843, 0.6412, 0.4208], ["O", 0.8115, 0.0077, 0.4177], ["Zn", 0.3902, 0.1577, 0.8811], ["Si", 0.3539, 0.9159, 0.983], ["Si", 0.4206, 0.1895, 0.4593], ["O", 0.1241, 0.7891, 0.6166], ["Zn", 0.457, 0.7079, 0.9425], ["O", 0.0315, 0.0396, 0.0888], ["Si", 0.5872, 0.8467, 0.6001], ["Si", 0.8022, 0.3497, 0.3088], ["Si", 0.0904, 0.2967, 0.9802], ["N", 0.7603, 0.2158, 0.3457], ["N", 0.4142, 0.9319, 0.2994], ["N", 0.6333, 0.6562, 0.4224], ["Zn", 0.583, 0.0293, 0.8252], ["Si", 0.4784, 0.847, 0.2084], ["O", 0.198, 0.1218, 0.2053], ["N", 0.1512, 0.3717, 0.8729], ["Si", 0.4708, 0.5035, 0.0985], ["N", 0.6857, 0.9902, 0.9592], ["N", 0.6148, 0.8205, 0.2396], ["O", 0.1434, 0.6351, 0.4737], ["Zn", 0.9488, 0.7262, 0.9048], ["O", 0.5193, 0.726, 0.6061], ["Si", 0.9123, 0.5702, 0.6788], ["Zn", 0.752, 0.6811, 0.5472], ["O", 0.3099, 0.1645, 0.3799], ["O", 0.6036, 0.0503, 0.3434], ["Zn", 0.7597, 0.5045, 0.8522], ["Zn", 0.271, 0.1349, 0.6366], ["O", 0.5308, 0.5786, 0.0053], ["O", 0.4068, 0.211, 0.0255], ["Zn", 0.7414, 0.7262, 0.8102], ["Zn", 0.0803, 0.5048, 0.807], ["Zn", 0.3092, 0.9972, 0.2115], ["O", 0.9387, 0.6502, 0.5657], ["N", 0.3212, 0.7867, 0.9385], ["O", 0.9922, 0.3006, 0.5081], ["O", 0.9845, 0.6771, 0.2425], ["O", 0.528, 0.2427, 0.385], ["N", 0.4804, 0.9023, 0.071]]}, "run_times": ["r²SCAN and HSE06 on the channel's crystal in our DFT code (4 atoms): 11 s on 16 vCPUs (Intel Xeon).", "melt, quench and vibrations of the glass with PET-MAD, 6 runs (127 atoms): 2,992 to 5,861 s each on 4 vCPUs (AMD EPYC).", "r²SCAN relaxation of the glass in our DFT code, 6 runs (127 atoms): 244 to 773 s each on 16 vCPUs (AMD EPYC, Intel Xeon).", "levels of the glass in our DFT code, once with HSE06 and twice with dielectric-dependent PBE0, 6 runs (127 atoms): 293 to 656 s each on 16 vCPUs (AMD EPYC, Intel Xeon).", "melt and quench of the insulator on the channel with PET-MAD, 10 runs (312 atoms): 905 to 1,688 s each on 16 vCPUs (AMD EPYC, Intel Xeon).", "r²SCAN relaxation of the stack in our DFT code, 10 runs (402 atoms): 441 to 1,373 s each on 16 vCPUs (AMD EPYC, Intel Xeon)."]}